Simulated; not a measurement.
{"formula": "LaCu3Ru4O12", "space_group": "Im-3", "property": "shifts of the vibrations at Γ with pressure", "method": {"name": "harmonic modes at Γ, from force constants by displacements in r²SCAN, in cells with 2% less and more volume, with the shape and atoms relaxed, in the same magnetic order", "program": "The DFT code, with our own scripts for the modes and their slopes", "known_error": "In our only test on a metal, Sb, the slope was nearly twice the measured one, while in 14 insulators without moments, half of 62 measured slopes, all under 10 cm⁻¹ per GPa, were met within 0.4."}, "notes": ["A Grüneisen parameter is −d ln ν/d ln V, and a slope is that times the frequency over the bulk modulus, both at zero pressure and 0 K.", "In our tests, two codes' Grüneisen parameters differed by up to 0.15 for lines above 170 cm⁻¹, and mostly by up to 0.4 for those from 90 to 150, and none under 90 was compared. For a line near 90 cm⁻¹ that pressure softens fast, they were −5.9 and −4.4.", "In our tests on 20 non-magnetic metals in r²SCAN, 1.5 times the k-points along each axis changed the highest line's Grüneisen parameter by 3% or less in 18, and by 10 and 14% in the other two.", "The k-points can move a metal's low modes far: in our tests a denser mesh raised one by half in one metal, and made a large imaginary one real in another.", "The remaining notes are on the crystal's structure and ground state.", "r²SCAN binds monovalent Cu in oxides too weakly against divalent Cu and the metal, by about 0.1 eV for each Cu atom in our test against measurement. So it makes Cu₂O unstable against CuO and Cu, though the real one is stable.", "Without a U, r²SCAN can turn an insulating oxide or halide with moments into a metal.", "r²SCAN can give a metal moments that are too large, or that the real one lacks, and can choose the wrong order."], "caution": "Some of these results are doubtful; see the notes after them.", "structure": {"cell": {"a": 7.471}, "sites": [["La", "2a", 0, 0, 0], ["Cu", "6b", 0, 0.5, 0.5], ["Ru", "8c", 0.25, 0.25, 0.25], ["O", "24g", 0, 0.1727, 0.3084]], "relaxed_in": "r²SCAN", "starting_structure": "a calculated one from the Materials Project"}, "values": {"highest_mode_slope_cm-1_per_GPa": 4.8, "highest_mode_gruneisen_parameter": 1.92, "least_gruneisen_parameter_of_modes_from_50_cm-1": 0.03, "modes": [{"frequency_cm-1": 117, "symmetry": "Tu", "allowed_in": "infrared", "gruneisen_parameter": 2.8, "slope_cm-1_per_GPa": 1.4, "kinetic_energy_and_motion": "La 70%, Ru 19%"}, {"frequency_cm-1": 148, "symmetry": "Tu", "allowed_in": "infrared", "gruneisen_parameter": 0.9, "slope_cm-1_per_GPa": 0.6, "kinetic_energy_and_motion": "Cu 67%, Ru 25%"}, {"frequency_cm-1": 175, "symmetry": "Tu", "allowed_in": "infrared", "gruneisen_parameter": 1.19, "slope_cm-1_per_GPa": 0.9, "kinetic_energy_and_motion": "Cu 63%, O 25%"}, {"frequency_cm-1": 183, "symmetry": "Eu", "allowed_in": "neither Raman nor infrared", "gruneisen_parameter": 0.85, "slope_cm-1_per_GPa": 0.7, "kinetic_energy_and_motion": "Ru 92%"}, {"frequency_cm-1": 185, "symmetry": "Au", "allowed_in": "neither Raman nor infrared", "gruneisen_parameter": 0.28, "slope_cm-1_per_GPa": 0.2, "kinetic_energy_and_motion": "Ru 91%"}, {"frequency_cm-1": 201, "symmetry": "Tg", "allowed_in": "Raman", "gruneisen_parameter": 0.03, "slope_cm-1_per_GPa": 0.0, "kinetic_energy_and_motion": "O 100%"}, {"frequency_cm-1": 223, "symmetry": "Tu", "allowed_in": "infrared", "gruneisen_parameter": 1.43, "slope_cm-1_per_GPa": 1.4, "kinetic_energy_and_motion": "Ru 49%, Cu 45%"}, {"frequency_cm-1": 236, "symmetry": "Tu", "allowed_in": "infrared", "gruneisen_parameter": 1.7, "slope_cm-1_per_GPa": 1.7, "kinetic_energy_and_motion": "O 56%, Ru 37%"}, {"frequency_cm-1": 290, "symmetry": "Tu", "allowed_in": "infrared", "gruneisen_parameter": 1.49, "slope_cm-1_per_GPa": 1.8, "kinetic_energy_and_motion": "Ru 53%, O 28%"}, {"frequency_cm-1": 303, "symmetry": "Eg", "allowed_in": "Raman", "gruneisen_parameter": 1.07, "slope_cm-1_per_GPa": 1.4, "kinetic_energy_and_motion": "O 100%"}, {"frequency_cm-1": 324, "symmetry": "Tu", "allowed_in": "infrared", "gruneisen_parameter": 1.53, "slope_cm-1_per_GPa": 2.1, "kinetic_energy_and_motion": "Ru 40%, Cu 36%, O 24%"}, {"frequency_cm-1": 344, "symmetry": "Tu", "allowed_in": "infrared", "gruneisen_parameter": 0.9, "slope_cm-1_per_GPa": 1.3, "kinetic_energy_and_motion": "O 67%, Cu 21%"}, {"frequency_cm-1": 406, "symmetry": "Tg", "allowed_in": "Raman", "gruneisen_parameter": 3.47, "slope_cm-1_per_GPa": 6.0, "kinetic_energy_and_motion": "O 100%; stretches Cu–O"}, {"frequency_cm-1": 414, "symmetry": "Ag", "allowed_in": "Raman", "gruneisen_parameter": 0.62, "slope_cm-1_per_GPa": 1.1, "kinetic_energy_and_motion": "O 100%"}, {"frequency_cm-1": 475, "symmetry": "Ag", "allowed_in": "Raman", "gruneisen_parameter": 1.55, "slope_cm-1_per_GPa": 3.1, "kinetic_energy_and_motion": "O 100%; stretches Cu–O"}, {"frequency_cm-1": 479, "symmetry": "Tg", "allowed_in": "Raman", "gruneisen_parameter": 4.22, "slope_cm-1_per_GPa": 8.6, "kinetic_energy_and_motion": "O 100%; stretches Ru–O"}, {"frequency_cm-1": 523, "symmetry": "Eg", "allowed_in": "Raman", "gruneisen_parameter": 1.4, "slope_cm-1_per_GPa": 3.1, "kinetic_energy_and_motion": "O 100%; stretches Cu–O"}, {"frequency_cm-1": 534, "symmetry": "Tu", "allowed_in": "infrared", "gruneisen_parameter": 2.2, "slope_cm-1_per_GPa": 5.0, "kinetic_energy_and_motion": "O 86%; stretches Cu–O"}, {"frequency_cm-1": 539, "symmetry": "Eu", "allowed_in": "neither Raman nor infrared", "gruneisen_parameter": 2.66, "slope_cm-1_per_GPa": 6.1, "kinetic_energy_and_motion": "O 92%; stretches Ru–O"}, {"frequency_cm-1": 542, "symmetry": "Tg", "allowed_in": "Raman", "gruneisen_parameter": 2.59, "slope_cm-1_per_GPa": 6.0, "kinetic_energy_and_motion": "O 100%; stretches Ru–O"}, {"frequency_cm-1": 550, "symmetry": "Au", "allowed_in": "neither Raman nor infrared", "gruneisen_parameter": 2.56, "slope_cm-1_per_GPa": 6.0, "kinetic_energy_and_motion": "O 91%; stretches Ru–O"}, {"frequency_cm-1": 557, "symmetry": "Tu", "allowed_in": "infrared", "gruneisen_parameter": 2.48, "slope_cm-1_per_GPa": 5.9, "kinetic_energy_and_motion": "O 89%; stretches Ru–O"}, {"frequency_cm-1": 587, "symmetry": "Tu", "allowed_in": "infrared", "gruneisen_parameter": 1.92, "slope_cm-1_per_GPa": 4.8, "kinetic_energy_and_motion": "O 92%; stretches Cu–O and Ru–O"}], "bulk_modulus_GPa": 234}, "ground_state": {"method": "r²SCAN", "program": "dft", "energy_above_hull_meV_per_atom": 9, "magnetic_order": "ferrimagnetic"}, "notes_on_the_results": {"notes": ["If it's really a metal, free electrons largely hide the infrared lines.", "A separate calculation of its harmonic spectrum, by frozen waves, found no imaginary mode at its own wavevectors.", "The remaining notes are on the crystal's structure and ground state.", "The ground state leaves out spin–orbit coupling, which is strong on Ru, and can change or remove the moments, and with them the order and any gap."]}, "run_times": {"this_property": ["r²SCAN relaxation in a fixed cell, 3 runs (20 atoms, 8×8×8 k-mesh, spin-polarised): from 22 s (3 steps) to 35 s (4 steps) on 16 vCPUs (AMD EPYC), summing to 83 s.", "r²SCAN finite-difference Γ-point phonons with their ground state, 3 runs (20 atoms, 8×8×8 k-mesh, spin-polarised): 15 to 17 min each on 16 vCPUs (AMD EPYC), summing to 47 min.", "Together these used 13 vCPU-hours."]}}